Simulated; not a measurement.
{"material": "amorphous Ti₄₆Ge₃₃Ta₂₁ oxide", "family": "optical oxide films and glasses", "design": {"base": "Ti", "second": "Ge", "second_percent": 33, "third": "Ta", "third_percent": 21, "fourth": null, "fourth_percent": 0}, "nominal_atomic_percent": {"Ge": 10.63, "O": 67.79, "Ta": 6.76, "Ti": 14.81}, "method": "One cell of this glass, which learned potentials quenched from the melt and DFT then relaxed. One cell's values scatter about the glass's. Springs kept the hot anions from pairing. So fast a quench leaves more disorder than a real glass has, and the composition may really crystallise or unmix. VASP then calculated the cells in r²SCAN+rVV10 at one k-point, without spin. A cell counts as relaxed if no force is over 0.15 eV/Å. A learned potential proposes how the ions follow a strain or a field, and directions in which it slides are pinned. That can leave one cell's modulus a fifth too high. The moduli are Voigt's averages, an upper bound. Neighbours are counted within 1.32 times the cation's usual distance to its three nearest anions, and their means are over the cations. The mean bond length averages each kind of bond's median. The formation energy is from the elements' crystals and molecules, whose runs had their own cutoff and k-meshes, with no correction. The electrons' responses are plain r²SCAN's. The spectrum is of independent electrons on a finer mesh, with the empty bands raised by HSE06's shift. Tauc's line is fitted where α is 30,000 to 200,000 per cm, and no gap is given where it ends well below the cells' lowest transitions. The index is at 633 nm, from ε∞ in a finite field, with that spectrum's dispersion.", "check_against_measurements": {"summary": "Against measurements on dense films and bulk glasses of oxides and oxynitrides, this method's mean error, and its root-mean-square error in a change, were: density 1% low and 5% (45 cases); Young's modulus 18% low and 21% (29 cases); index 1% high and 3% (34 cases); dielectric constant κ 3% low and 37% (76 cases); Tauc gap 13% low and 23% (31 cases, and 1 with no value). Over amorphous materials of all sorts, they were 1% high and 2% for 50 bond lengths, and 1% high and 13% for 53 coordination numbers. No formation energy or thermal conductivity was compared.", "properties": {"density": {"bar": "met", "least_change_taken_as_resolved": "12%"}, "Young's modulus": {"bar": "missed, with an error in a change of 21% (23% among films), against a bar of 11% and 64% for predicting no change", "least_change_taken_as_resolved": "26%"}, "refractive index": {"bar": "missed, with an error in a change of 4.1% among films, against a bar of 3.5% and 19% for predicting no change", "least_change_taken_as_resolved": "7%"}, "dielectric constant κ": {"bar": "missed, with an error in a change of 37% (45% among films), against a bar of 15% and 90% for predicting no change", "least_change_taken_as_resolved": "57%"}, "Tauc gap": {"bar": "missed, with an error in a change of 23%, against a bar of 9% and 39% for predicting no change", "least_change_taken_as_resolved": "26%"}, "mean bond length": {"bar": "missed, with an error in a change of 2.7% among films, against a bar of 2% and 22% for predicting no change", "least_change_taken_as_resolved": "4%"}, "mean coordination number": {"bar": "missed, with an error in a change of 13% (15% among films), against a bar of 10% and 69% for predicting no change", "least_change_taken_as_resolved": "17%"}}}, "atoms_in_the_cell": {"Ge": 10, "O": 68, "Ta": 8, "Ti": 14}, "density_g_per_cm3": 4.89, "youngs_modulus_gpa": 79.022, "mean_coordination": 5.062, "mean_bond_length_angstrom": 1.886, "formation_energy_ev_per_atom": -2.728, "bulk_modulus_gpa": 47.969, "shear_modulus_gpa": 32.242, "failures": [], "structure_from_the_learned_potential": {"cubic_cell_side_angstrom": 11.049, "positions_angstrom": {"Ge": [[3.179, 4.459, 5.746], [10.206, 6.999, 10.821], [9.368, 6.423, 3.017], [6.952, 6.089, 6.374], [5.336, 7.02, 8.797], [5.88, 5.4, 1.503], [1.417, 2.59, 9.621], [10.315, 10.756, 6.148], [2.719, 5.598, 8.726], [10.831, 4.247, 0.58]], "O": [[8.023, 2.565, 4.044], [7.946, 9.014, 7.655], [2.829, 3.39, 3.121], [1.509, 9.115, 4.029], [5.957, 5.755, 7.76], [4.995, 8.522, 7.912], [3.315, 5.546, 7.092], [0.89, 0.473, 5.788], [5.417, 2.093, 3.427], [7.452, 1.39, 8.454], [1.081, 4.893, 1.594], [9.594, 4.903, 3.911], [5.066, 8.934, 3.119], [3.445, 9.96, 5.998], [4.119, 2.819, 0.799], [7.949, 3.866, 8.318], [10.06, 3.708, 6.927], [0.274, 2.178, 8.347], [10.422, 5.298, 10.272], [4.731, 4.314, 5.022], [7.434, 9.958, 10.168], [8.856, 2.501, 10.123], [5.802, 10.728, 7.001], [8.631, 0.414, 1.263], [9.435, 6.184, 1.323], [6.131, 2.409, 6.068], [2.588, 9.263, 1.296], [6.521, 4.664, 0.002], [2.307, 5.483, 4.581], [4.334, 0.427, 1.178], [9.598, 3.524, 1.598], [2.162, 7.027, 2.887], [2.138, 3.159, 6.309], [3.781, 1.092, 7.349], [1.562, 8.033, 6.341], [6.529, 1.723, 10.937], [7.865, 9.284, 2.382], [4.136, 5.504, 1.628], [5.255, 2.827, 9.049], [4.016, 6.317, 9.673], [10.531, 9.588, 7.412], [0.659, 7.523, 0.502], [8.039, 7.061, 3.894], [6.575, 7.011, 1.594], [9.616, 1.239, 6.645], [6.172, 7.47, 5.601], [9.726, 10.09, 4.651], [0.486, 2.74, 0.02], [10.777, 7.423, 3.442], [11.032, 6.101, 5.716], [1.483, 6.784, 8.745], [7.469, 4.685, 5.481], [4.815, 0.023, 9.392], [8.631, 6.409, 6.849], [0.028, 2.971, 4.675], [2.274, 4.091, 9.385], [6.487, 4.517, 2.855], [9.599, 11.02, 9.476], [7.098, 9.707, 4.914], [5.319, 9.034, 0.339], [2.673, 1.433, 9.934], [2.242, 9.583, 8.57], [10.223, 1.103, 3.075], [10.446, 7.942, 9.164], [2.976, 0.505, 3.48], [6.661, 7.253, 9.888], [10.787, 9.65, 1.891], [8.901, 8.237, 10.843]], "Ta": [[5.659, 1.526, 7.53], [3.876, 1.949, 2.513], [1.205, 7.155, 4.71], [8.119, 0.614, 10.575], [9.667, 2.878, 3.362], [6.965, 3.325, 9.836], [9.432, 10.435, 2.755], [3.871, 10.27, 7.916]], "Ti": [[9.083, 9.292, 9.08], [9.508, 5.142, 5.901], [2.275, 10.554, 4.812], [6.572, 9.134, 6.545], [4.374, 1.481, 10.598], [6.983, 8.27, 0.267], [0.954, 8.356, 8.043], [6.321, 3.507, 4.388], [9.191, 2.415, 8.179], [1.19, 8.397, 1.952], [0.482, 2.433, 6.312], [2.592, 5.164, 2.519], [6.776, 8.44, 3.666], [4.303, 9.651, 1.636]]}}, "structure_relaxed_by_dft": {"cubic_cell_side_angstrom": 11.011, "positions_angstrom": {"Ge": [[3.202, 4.473, 5.708], [10.156, 6.947, 10.754], [9.338, 6.374, 2.988], [6.92, 6.059, 6.366], [5.339, 7.007, 8.812], [5.859, 5.382, 1.503], [1.436, 2.559, 9.602], [10.268, 10.721, 6.144], [2.723, 5.574, 8.704], [10.767, 4.215, 0.576]], "O": [[7.999, 2.502, 4.065], [7.908, 8.998, 7.621], [2.835, 3.398, 3.156], [1.484, 9.11, 3.972], [5.948, 5.726, 7.774], [4.998, 8.499, 7.902], [3.323, 5.554, 7.067], [0.889, 0.464, 5.796], [5.39, 2.071, 3.452], [7.414, 1.392, 8.459], [1.036, 4.865, 1.625], [9.578, 4.859, 3.894], [4.997, 8.872, 3.114], [3.456, 9.9, 5.971], [4.105, 2.81, 0.809], [7.915, 3.853, 8.234], [10.071, 3.713, 6.908], [0.297, 2.159, 8.314], [10.383, 5.244, 10.198], [4.756, 4.367, 4.981], [7.394, 9.942, 10.161], [8.836, 2.521, 10.066], [5.789, 10.699, 6.943], [8.558, 0.448, 1.3], [9.392, 6.109, 1.287], [6.091, 2.432, 6.061], [2.547, 9.289, 1.251], [6.493, 4.691, 10.996], [2.301, 5.486, 4.551], [4.358, 0.419, 1.202], [9.533, 3.467, 1.588], [2.181, 7.04, 2.85], [2.174, 3.162, 6.28], [3.744, 1.082, 7.316], [1.528, 8.064, 6.301], [6.507, 1.76, 10.908], [7.798, 9.229, 2.311], [4.114, 5.483, 1.619], [5.22, 2.839, 9.016], [3.998, 6.315, 9.673], [10.483, 9.566, 7.422], [0.651, 7.472, 0.48], [8.036, 7.039, 3.897], [6.54, 7.002, 1.637], [9.557, 1.247, 6.631], [6.134, 7.436, 5.578], [9.683, 10.028, 4.655], [0.499, 2.713, 0.038], [10.752, 7.387, 3.38], [10.999, 6.104, 5.676], [1.458, 6.733, 8.695], [7.458, 4.672, 5.453], [4.848, 0.054, 9.33], [8.601, 6.401, 6.845], [0.047, 2.936, 4.66], [2.311, 4.055, 9.374], [6.507, 4.473, 2.819], [9.588, 10.97, 9.486], [7.06, 9.671, 4.839], [5.27, 8.984, 0.313], [2.678, 1.387, 9.925], [2.246, 9.523, 8.561], [10.224, 1.068, 3.071], [10.379, 7.883, 9.115], [2.932, 0.505, 3.48], [6.683, 7.249, 9.879], [10.705, 9.613, 1.857], [8.884, 8.229, 10.827]], "Ta": [[5.625, 1.523, 7.52], [3.852, 1.944, 2.528], [1.21, 7.158, 4.666], [8.096, 0.633, 10.55], [9.633, 2.843, 3.358], [6.938, 3.342, 9.78], [9.364, 10.39, 2.762], [3.861, 10.217, 7.884]], "Ti": [[9.049, 9.257, 9.065], [9.489, 5.146, 5.89], [2.258, 10.507, 4.81], [6.554, 9.111, 6.492], [4.387, 1.463, 10.584], [6.972, 8.277, 0.314], [0.94, 8.318, 8.019], [6.325, 3.485, 4.373], [9.174, 2.439, 8.135], [1.163, 8.385, 1.909], [0.528, 2.435, 6.298], [2.568, 5.164, 2.513], [6.73, 8.373, 3.62], [4.271, 9.599, 1.622]]}}, "run_times": ["melt and quench on the learned potential PET-MAD-S 1.6 (with VASP's single points, to correct its pressure), 6 runs (99 to 103 atoms): 8,231 to 14,584 s each on 4 vCPUs (AMD EPYC).", "r²SCAN+rVV10 relaxation in VASP, 6 runs (99 to 103 atoms): 879 to 3,944 s each on 16 vCPUs (AMD EPYC, Intel Xeon).", "r²SCAN response to a field in VASP, 4 runs (99 to 103 atoms): 1,158 to 2,937 s each on 16 vCPUs (AMD EPYC, Intel Xeon).", "r²SCAN response to a field in VASP (again, by damped steps, as the Born charges had missed their sum rule) (99 atoms): 3,376 s on 16 vCPUs (AMD EPYC).", "r²SCAN+rVV10 force constants in VASP, 4 runs (99 to 103 atoms): 1,302 to 1,564 s each on 16 vCPUs (AMD EPYC, Intel Xeon).", "r²SCAN+rVV10 elastic constants in VASP, 6 runs (99 to 103 atoms): 1,672 to 2,894 s each on 16 vCPUs (AMD EPYC, Intel Xeon).", "HSE06 levels in VASP, 4 runs (99 to 103 atoms): 210 to 535 s each on 16 vCPUs (AMD EPYC, Intel Xeon).", "r²SCAN optical spectrum in VASP, 4 runs (99 to 103 atoms): 688 to 1,228 s each on 16 vCPUs (AMD EPYC, Intel Xeon)."]}